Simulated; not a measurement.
{"fragment": "Ti(HF)(NH)F2", "formula": "TiH2NF3", "face": "TiN(100)", "about": "Part of a network of reactions for the thermal atomic layer deposition of TiN on itself. The slab was cut from the crystal at rev-vdW-DF2's lattice (a = 4.230 Å), and is 6.4 Å thick, with its lowest 50% of atoms held and N and Ti outermost. In rev-vdW-DF2 it had the lowest surface energy of 6 endings with the film's own formula, of 6 low-index faces that aren't polar, each in its smallest cell. In rev-vdW-DF2's tests of this slab with Cl, CO and an adatom, a finer k-mesh than the energies' moved an energy of adsorption by up to 0.03 eV (1.4%), a wider cell (where the site was the same) by 0.010 eV (0.5%), and more held layers by 0.12 eV (6.2%), where the percentages are of those energies' mean size. Its low work function can bring the program's warning of density in the vacuum, but 7.5 Å more vacuum moved the energies of NH₃, NH₂ and Br by under 0.001 eV (0.1% of their binding). Vibrations are taken on a rigid slab, so by the reduced mass the stretch of a bond to one of its N, other than H's, can be a quarter or more too low.", "method": "Plane-wave PAW DFT. rev-vdW-DF2 made the structures and vibrations, from starts that learned potentials proposed, and r²SCAN+rVV10, optB88-vdW and RPBE are single points on those structures. optB88-vdW is close kin to rev-vdW-DF2, so their agreement shows little, and RPBE has no dispersion, so it binds large fragments too weakly. A star marks what is adsorbed. Each fragment is alone in its cell on a clean face, where a film that grows is crowded and rough. Energies are electronic, with no zero-point energy unless they say so. The slab is Ti48N48, with its lowest 48 atoms held, in a cell of 1.07 nm² by 25 Å, with a dipole correction. Its k-mesh is 2×2 shifted for structures and 3×3 for energies, which are extrapolated from a Gaussian smearing of 0.2 eV. Each energy had a search for lower electronic states. rev-vdW-DF2's also tested for a magnet, and the other methods have spin only where it found one. Free molecules and solids were relaxed in rev-vdW-DF2 too, in cells and meshes of their own, and each method has one cutoff for them and the slab. Atoms count as bonded within 1.22 times the sum of their covalent radii plus 0.1 Å, and hollows of different stacking aren't told apart. Wavenumbers are with the slab held still, so by the reduced mass the stretch of a bond to one of its atoms is too low, by up to about half where that atom is much the lighter.", "search": "The learned potential PET-MAD relaxed 112 starts, which were made by docking it at random sites. It then tried 96 changes to the lowest. Another learned potential relaxed 144 more starts. DFT relaxed 5 of the proposed structures.", "known_errors": ["Against 9 binding energies of H, O and small molecules on Ru, Rh and Ir, derived from measurements, the mean absolute error was 0.33 eV (29% of the mean size) in rev-vdW-DF2, 0.49 (43%) in r²SCAN+rVV10, 0.33 (29%) in optB88-vdW and 0.29 (25%) in RPBE. In rev-vdW-DF2, all of them were too strong. RPBE's error is mostly that of NH₃ and two alkanes, which it binds too weakly or not at all. In rev-vdW-DF2, 7 differences between them of over 0.2 eV (0.61 on average) were 25% off, and 100% had the right sign. So rev-vdW-DF2 missed our pass mark (0.2 eV and 25%, with differences under 50% off and 85% right in sign). Trends between faces are barely tested. No measured case had a halogen, a precursor or a large ligand, or was on Mo or a compound.", "In all 26 whole reactions that were checked against tabulated enthalpies (of metal halides, carbonyls and RuO₄), all four methods put the way from the gaseous precursor to the film too far uphill, by a mean 1.6 to 1.9 eV a molecule (47% to 57% of the mean size). Their spread doesn't show this error, and how it's shared among the steps is unknown.", "A random 75 early fragments were searched again, about three times as hard and from another seed. In rev-vdW-DF2 that found a state over 0.1 eV lower (3% of a mean formation energy) in 6 of them, by at most 0.8 eV. The larger ones among them had had about 50 to 65 starts on PET-MAD, where later ones have 112."], "first_starts_that_became_something_else_on_PET-MAD": {"Ti(NH)F3* + H*": 60, "Ti(NH2)F3*": 14, "Ti(NH)F2* + HF*": 7, "TiF3* + NH* + H*": 2, "others": 1}, "formation_energy_eV": {"reaction": "Ti(solid) + 3 HF(g) + NH3(g) → Ti(HF)(NH)F2* + 2 H2(g)", "rev-vdW-DF2": -5.53, "r²SCAN+rVV10": -6.14, "optB88-vdW": -5.94, "RPBE": -4.04, "range": "2.10 eV, 39% of their mean size (0.61 eV without RPBE)", "signs": "agree"}, "in_rev-vdW-DF2": {"bonded": "Ti to 1 N and 4 Ti; F to 1 Ti (×3); N to 1 Ti", "bonds_to_the_slab_Å": {"Ti1–N(s)": [1.94], "Ti1–Ti(s)": [2.75, 2.94, 3.09, 3.26], "F2–Ti(s)": [2.45], "F4–Ti(s)": [2.18], "F5–Ti(s)": [2.35], "N6–Ti(s)": [2.09]}, "own_bonds_Å": {"Ti1–F2": 2.4, "F2–H3": 1.02, "Ti1–F4": 1.92, "Ti1–F5": 2.05, "Ti1–N6": 1.79, "N6–H7": 1.02}, "bader_charge_e": -0.61, "bader_charges_e": {"Ti1": 1.88, "F2": -0.77, "H3": 0.71, "F4": -0.74, "F5": -0.77, "N6": -1.28, "H7": 0.36}, "work_function_eV": {"clean": 3.17, "with_it": 3.39}, "d_band_centre_of_the_bonded_atoms_when_clean_eV": 0.79, "largest_move_of_a_slab_atom_Å": 0.19, "wavenumbers_cm-1": "83 111 127 140 151 175 185 215 232 281 322 367 395 462 519 524 774 930 1055 2459 3438", "structure_Å": "Ti1 0.00 0.00 1.98; F2 -2.38 -0.04 2.31; H3 -2.08 0.94 2.30; F4 -0.01 -1.92 2.12; F5 -0.95 1.80 2.23; N6 1.73 0.46 2.10; H7 2.53 0.62 2.70; Ti(s) -2.46 -0.39 -0.12; Ti(s) -0.72 2.20 -0.08; Ti(s) 1.87 0.48 0.02; Ti(s) 0.13 -2.12 -0.05; N(s) -0.29 0.04 0.06"}, "doubts": ["Some of these results are doubtful; see the notes after them."], "notes_on_the_results": {"doubts": ["In DFT 2 of its 5 starts didn't stay whole, and the lowest of those became Ti(NH2)F3*, so this minimum may be a high and short-lived one, whose energy is no guide to how strongly the face binds it."]}, "run_times": ["a search for a fragment's poses with the learned potential PET-MAD (103 atoms): 792 s on 16 vCPUs (AMD EPYC).", "relaxations with a learned potential, and not DFT (103 atoms): 41 s on one shared H100.", "rev-vdW-DF2 relaxation of a slab, 6 runs (96 to 103 atoms): 72 to 441 s each on 16 vCPUs (AMD EPYC, Intel Xeon).", "rev-vdW-DF2 single point on a slab, with a search for lower electronic states, 3 runs (96 to 103 atoms): 53 to 636 s each on 16 vCPUs (AMD EPYC, Intel Xeon).", "r²SCAN+rVV10 single point on a slab, with a search for lower electronic states, 2 runs (96 to 103 atoms): 141 to 339 s each on 16 vCPUs (AMD EPYC, Intel Xeon).", "optB88-vdW single point on a slab, with a search for lower electronic states, 2 runs (96 to 103 atoms): 53 to 178 s each on 16 vCPUs (AMD EPYC, Intel Xeon).", "RPBE single point on a slab, with a search for lower electronic states, 2 runs (96 to 103 atoms): 125 to 203 s each on 16 vCPUs (Intel Xeon).", "rev-vdW-DF2 force constants of an adsorbate by finite differences in the DFT code, 2 runs (103 atoms): 390 to 759 s each on 16 vCPUs (Intel Xeon)."]}